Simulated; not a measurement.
{"formula": "Mg3Al14O24", "space_group": "Cm", "property": "phonon spectrum", "method": {"name": "harmonic phonons by finite displacements in r²SCAN", "program": "The DFT code for the forces and phonopy 4.13 for the interpolation, with our own scripts for the force constants and sums", "known_error": "In our tests of r²SCAN on insulators without moments, the highest optical frequency at Γ, without any longitudinal shift, was typically 1.3% from the measured one (91 crystals) and the entropy at 298 K 1.2% (62), with nine in ten within about 6 and 4%, but one soft polar mode was 30% too low."}, "notes": ["The force constants are from frozen waves at 6 distinct wavevectors, on a superlattice that is at least 11 Å across.", "The LO–TO splitting is from Born charges and ε∞ found by perturbation theory with r²SCAN.", "The optical frequencies at Γ are without the shift of the longitudinal modes.", "The sums over the modes are given whether or not the crystal survives to each temperature, and leave out anharmonicity and thermal expansion.", "An instability between the calculated wavevectors could be missed, as could a weak one to a uniform strain.", "The Debye temperature is that of a Debye spectrum with the same mean frequency, and can lie far from the usual one, which rests on the sound waves.", "The dispersion's lines are in the reciprocal axes of the conventional cell, and run from Γ up to the wave that doubles the primitive cell. A point with * is interpolated, which is least sure for the lowest branches, and can make a real mode imaginary. At ζ = 0 the longitudinal modes have their shift for that direction. Only the lowest and the highest modes are listed, and … stands for the rest.", "Wavevectors q are in the reciprocal axes of the conventional cell.", "The remaining notes are on the crystal's structure and ground state.", "The gap in r²SCAN is typically 20 to 30% too narrow, by our tests."], "structure": {"cell": {"a": 18.573, "b": 5.679, "c": 8.019, "beta": 114.62}, "sites": [["Mg", "2a", 0, 0, 0], ["Mg", "2a", 0.1724, 0, 0.4174], ["Mg", "2a", 0.5067, 0, 0.755], ["Al", "2a", 0.0913, 0, 0.7106], ["Al", "2a", 0.3333, 0, 0.3383], ["Al", "2a", 0.4166, 0, 0.0467], ["Al", "2a", 0.588, 0, 0.2076], ["Al", "2a", 0.668, 0, 0.672], ["Al", "2a", 0.752, 0, 0.3736], ["Al", "2a", 0.8396, 0, 0.0851], ["Al", "2a", 0.9195, 0, 0.5448], ["Al", "4b", 0.004, 0.2481, 0.3804], ["Al", "4b", 0.1732, 0.2453, 0.0374], ["Al", "4b", 0.3337, 0.242, 0.7231], ["O", "2a", 0.0773, 0, 0.462], ["O", "2a", 0.0963, 0, 0.953], ["O", "2a", 0.2467, 0, 0.1356], ["O", "2a", 0.2669, 0, 0.6333], ["O", "2a", 0.4134, 0, 0.8079], ["O", "2a", 0.4235, 0, 0.2989], ["O", "2a", 0.5816, 0, 0.4526], ["O", "2a", 0.5979, 0, 0.9872], ["O", "2a", 0.7517, 0, 0.1263], ["O", "2a", 0.7557, 0, 0.6238], ["O", "2a", 0.9064, 0, 0.7604], ["O", "2a", 0.9242, 0, 0.3048], ["O", "4b", 0.0005, 0.2216, 0.608], ["O", "4b", 0.0052, 0.2798, 0.151], ["O", "4b", 0.1614, 0.2519, 0.7937], ["O", "4b", 0.1711, 0.2807, 0.279], ["O", "4b", 0.3358, 0.2706, 0.4615], ["O", "4b", 0.3471, 0.2528, 0.9654]], "relaxed_in": "r²SCAN", "starting_structure": "a calculated one from the Materials Project"}, "values": {"has_imaginary_modes": false, "highest_frequency_cm-1": 920, "optical_frequencies_at_gamma_cm-1": [156, 177, 189, 209, 225, 226, 232, 234, 236, 249, 259, 260, 265, 269, 275, 277, 286, 286, 293, 298, 300, 306, 310, 313, 319, 324, 325, 332, 337, 337, 343, 350, 354, 357, 360, 372, 372, 379, 384, 386, 390, 396, 396, 403, 407, 408, 414, 417, 419, 426, 433, 433, 443, 444, 451, 454, 473, 476, 476, 480, 486, 495, 499, 502, 507, 509, 516, 517, 524, 525, 530, 532, 532, 547, 549, 551, 554, 567, 568, 577, 583, 584, 591, 599, 601, 605, 615, 617, 622, 627, 638, 645, 646, 650, 657, 659, 662, 662, 666, 670, 686, 686, 688, 698, 699, 708, 725, 736, 751, 764, 773, 793, 798, 805, 809, 820, 826, 838, 866, 878], "highest_longitudinal_frequency_at_gamma_cm-1": 920, "frequencies_at_zone_boundary_cm-1": {"q = (1, 0, 0)": [84, 89, 117, 128, 175, 193, 203, 206, 216, 226, 231, 240, 245, 257, 257, 261, 263, 274, 277, 283, 286, 296, 297, 305, 307, 310, 311, 319, 319, 332, 336, 337, 345, 348, 353, 355, 359, 361, 364, 370, 370, 373, 380, 386, 391, 395, 402, 412, 414, 417, 420, 421, 431, 435, 439, 445, 453, 456, 470, 477, 477, 487, 490, 490, 493, 500, 504, 507, 509, 511, 523, 527, 528, 534, 534, 544, 550, 554, 554, 557, 561, 567, 575, 580, 594, 596, 598, 606, 606, 611, 615, 622, 625, 639, 647, 650, 654, 658, 660, 664, 664, 683, 684, 685, 687, 700, 702, 708, 725, 732, 740, 756, 778, 789, 798, 799, 807, 816, 821, 843, 854, 873, 909], "q = (0, 0, 1/2)": [110, 128, 129, 144, 147, 148, 190, 209, 212, 223, 228, 229, 234, 249, 255, 258, 265, 279, 289, 293, 295, 295, 296, 302, 303, 307, 309, 323, 326, 329, 329, 339, 343, 343, 348, 351, 353, 359, 366, 369, 376, 385, 387, 393, 397, 403, 413, 418, 421, 424, 426, 434, 436, 439, 442, 444, 453, 467, 468, 468, 473, 476, 481, 484, 496, 499, 502, 507, 509, 513, 521, 523, 529, 530, 533, 537, 540, 543, 549, 565, 572, 573, 576, 578, 587, 596, 599, 606, 611, 612, 616, 628, 634, 634, 639, 642, 644, 657, 659, 663, 671, 671, 672, 683, 687, 699, 700, 704, 705, 736, 746, 772, 787, 793, 797, 805, 809, 810, 820, 842, 856, 892, 905], "q = (1, 0, 1/2)": [114, 123, 129, 138, 153, 160, 191, 198, 204, 214, 223, 234, 248, 251, 257, 269, 274, 274, 278, 281, 285, 291, 300, 300, 308, 313, 318, 319, 322, 329, 340, 342, 348, 350, 355, 355, 358, 362, 368, 378, 382, 383, 385, 389, 395, 397, 398, 406, 410, 418, 422, 425, 432, 436, 437, 453, 454, 460, 470, 472, 477, 479, 486, 492, 495, 497, 498, 511, 512, 513, 518, 522, 528, 534, 539, 541, 547, 547, 557, 560, 566, 574, 579, 579, 587, 593, 595, 603, 605, 610, 615, 620, 625, 627, 634, 646, 648, 655, 657, 663, 665, 669, 676, 684, 691, 697, 702, 707, 720, 740, 749, 776, 782, 790, 797, 799, 806, 820, 829, 840, 846, 879, 914], "q = (1/2, 1/2, 0)": [142, 159, 178, 183, 194, 203, 206, 220, 223, 234, 239, 246, 252, 258, 260, 274, 276, 281, 285, 289, 291, 299, 301, 304, 308, 318, 322, 326, 328, 331, 336, 339, 343, 350, 354, 356, 362, 363, 374, 380, 385, 387, 398, 398, 405, 410, 413, 414, 425, 427, 430, 435, 444, 446, 450, 456, 458, 463, 466, 468, 470, 474, 478, 481, 485, 494, 495, 498, 504, 507, 508, 512, 517, 522, 524, 526, 531, 532, 546, 550, 559, 566, 572, 578, 583, 591, 601, 611, 614, 617, 620, 626, 634, 637, 642, 647, 650, 652, 656, 664, 673, 678, 682, 688, 693, 695, 697, 703, 713, 727, 743, 760, 765, 788, 796, 806, 811, 818, 830, 834, 861, 883, 899], "q = (1/2, 1/2, 1/2)": [146, 155, 166, 185, 190, 198, 202, 208, 212, 231, 237, 240, 250, 253, 259, 271, 272, 284, 289, 292, 294, 295, 298, 304, 310, 322, 324, 327, 332, 337, 349, 354, 357, 362, 364, 368, 374, 379, 381, 382, 386, 393, 396, 399, 402, 407, 411, 412, 416, 419, 424, 430, 435, 442, 446, 448, 452, 460, 463, 469, 471, 475, 476, 481, 487, 490, 495, 498, 500, 506, 509, 513, 516, 519, 523, 531, 539, 541, 549, 555, 559, 563, 570, 578, 590, 592, 596, 601, 607, 614, 617, 620, 626, 633, 639, 643, 648, 650, 653, 659, 659, 669, 678, 682, 692, 694, 700, 707, 719, 731, 757, 771, 773, 788, 795, 803, 819, 823, 824, 854, 867, 877, 894]}, "dispersion_cm-1": {"(ζ, 0, 0)": {"ζ = 0": [0, 0, 0, 156, 177, 189, 209, 226, 226, 233, 234, 236, 249, 259, 260, 265, 269, "…", 820, 832, 851, 870, 912], "ζ = 1/2*": [43, 63, 98, 128, 170, 194, 205, 218, 226, 231, 232, 241, 244, 258, 261, "…", 821, 840, 852, 871, 911], "ζ = 1": [84, 89, 117, 128, 175, 193, 203, 206, 216, 226, 231, 240, 245, 257, 257, "…", 821, 843, 854, 873, 909]}, "(0, ζ, 0)": {"ζ = 0": [0, 0, 0, 157, 177, 189, 209, 225, 226, 232, 234, 236, 249, 259, 261, 266, 269, "…", 826, 838, 866, 878, 917], "ζ = 1/2*": [131, 171, 175, 184, 193, 201, 209, 218, 231, 235, 241, 243, 247, 255, 261, "…", 824, 834, 863, 882, 900], "ζ = 1": [84, 89, 117, 128, 175, 193, 203, 206, 216, 226, 231, 240, 245, 257, 257, "…", 821, 843, 854, 873, 909]}, "(0, 0, ζ)": {"ζ = 0": [0, 0, 0, 156, 177, 189, 209, 225, 226, 233, 234, 236, 250, 259, 260, 265, 269, "…", 820, 831, 865, 874, 913], "ζ = 1/4*": [60, 72, 111, 147, 166, 183, 188, 195, 217, 222, 233, 236, 248, 256, 263, "…", 820, 833, 860, 884, 910], "ζ = 1/2": [110, 128, 129, 144, 147, 148, 190, 209, 212, 223, 228, 229, 234, 249, 255, "…", 820, 842, 856, 892, 905]}}, "density_of_states": {"bin_width_cm-1": 50, "percent_of_modes": [0, 0, 1, 3, 6, 8, 9, 9, 9, 9, 10, 7, 8, 8, 4, 4, 4, 2, 0]}, "mean_frequency_cm-1": 485, "mean_frequency_by_element_cm-1": {"Mg": 373, "Al": 440, "O": 525}, "debye_temperature_of_the_mean_frequency_K": 931, "widest_gap_cm-1": 0, "zero_point_energy_meV_per_atom": 90.2, "vibrational_free_energy_meV_per_atom": {"50 K": 90, "100 K": 90, "200 K": 86, "298 K": 78, "600 K": 20, "1000 K": -110}, "vibrational_entropy_J_per_K_mol_atoms": {"50 K": 0.2, "100 K": 1.2, "200 K": 5.9, "298 K": 11.3, "600 K": 24.9, "1000 K": 36.7}, "isochoric_heat_capacity_J_per_K_mol_atoms": {"50 K": 0.5, "100 K": 3.3, "200 K": 10.9, "298 K": 16.1, "600 K": 22.0, "1000 K": 23.8}, "isochoric_specific_heat_at_298_K_J_per_g_K": 0.79, "mean_on_site_force_constant_N_per_m": {"Mg": 231, "Al": 360, "O": 292}, "rms_displacement_along_one_axis_at_298_K_Å": {"Mg": 0.064, "Al": 0.058, "O": 0.063}, "rms_displacement_along_one_axis_at_0_K_Å": {"Mg": 0.047, "Al": 0.042, "O": 0.049}, "rms_displacement_by_axis_at_298_K_Å": {"Mg": {"a": 0.066, "b": 0.063, "c": 0.065}, "Al": {"a": 0.059, "b": 0.056, "c": 0.059}, "O": {"a": 0.064, "b": 0.062, "c": 0.064}}}, "ground_state": {"method": "r²SCAN", "program": "dft", "energy_above_hull_meV_per_atom": 21, "magnetic_order": "none"}, "notes_on_the_results": {"notes": ["The zone's boundary is listed only where a wave doubles the cell. The softest mode there has 46% of its kinetic energy on O and 44% on Al, and moves the atoms mostly along b.", "The spectrum has no gap wider than 6 cm⁻¹."]}, "run_times": {"this_property": ["r²SCAN single point, 612 runs: from 10 s (41 atoms, 48 k-points) to 37 s (82 atoms, 24 k-points) on 16 vCPUs (AMD EPYC), summing to 4.0 h.", "r²SCAN DFPT permittivity and Born charges with their ground state (41 atoms, 24 k-points, further k-points of its own for the field's response): 80 s on 4 vCPUs (Intel Xeon 6975P-C).", "phonopy, phonon spectrum and thermal properties from given force constants (41 atoms): 30 s on 4 vCPUs (AMD EPYC).", "phonopy, phonon density of states from given force constants (41 atoms): 12 s on 4 vCPUs (AMD EPYC).", "phonopy, phonon dispersion from given force constants (41 atoms): 2 s on 4 vCPUs (AMD EPYC).", "Together these used 63 vCPU-hours."]}}